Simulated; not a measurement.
{"formula": "Cs4Ni3F10", "space_group": "Cmce", "property": "magnetic ordering temperature, exchange couplings and magnons", "method": {"name": "r²SCAN+U (U = 2.4 eV on Ni) fit to collinear orders' energies, with a classical Monte Carlo", "program": "The DFT code and UppASD 6.0.2", "known_error": "On oxides and fluorides with a U it was mostly too low, and came within a quarter of the measured ordering temperature for 7 of 9 in our first test but only 1 of 11 in a second, where it gave 0.1 to 2 times the measured one, and it was far too high for a ferromagnetic iodide."}, "notes": ["These values belong to the calculated collinear order, which may well not be the real one, and another order would have others.", "The couplings are from the energies of collinear orders, with the relaxed crystal held. 13 runs were made, in cells of up to 68 atoms. The k-meshes have 8 to 16 points.", "The Curie–Weiss temperature is much rougher than an ordering temperature, and can have the wrong sign where couplings compete.", "A coupling's neighbours are the number of such pairs that an atom of its first site has, on average.", "With the same couplings, quantum spins S would have mean-field and Curie–Weiss temperatures (S + 1)/S times as large as these classical ones.", "With a U the couplings and magnons may still be too strong. Classical spins order too low, which can hide that in the temperature.", "An element's sites are numbered as they come in the structure.", "The remaining notes are on the crystal's structure and ground state.", "In our tests on five chlorides and bromides, the gap in r²SCAN with a U was up to 1.5 eV too narrow. We have tested no fluoride, whose gap may be several eV too narrow.", "r²SCAN+U can choose the wrong magnetic order, or give one to a crystal that really has none."], "caution": "Some of these results are doubtful; see the notes after them.", "values": {"neel_temperature_K": 16, "mean_field_temperature_K": 82, "curie_weiss_temperature_K": -41, "model_keeps_the_order": true, "magnon_bandwidth_meV": 24, "fastest_magnon_speed_km_per_s": 3.7, "mean_spins_with_what_they_induce_μB": {"Ni1": 2.0, "Ni2": 2.0}, "chief_couplings": [{"pair": "Ni1–Ni2", "distance_Å": 2.71, "neighbours": 2, "spins": "parallel", "J_meV": 2.5}, {"pair": "Ni1–Ni2", "distance_Å": 5.9, "neighbours": 4, "spins": "opposed", "J_meV": 0.01}, {"pair": "Ni2–Ni2", "distance_Å": 4.05, "neighbours": 2, "spins": "opposed", "J_meV": -10.3}, {"pair": "Ni2–Ni2", "distance_Å": 6.15, "neighbours": 2, "spins": "parallel", "J_meV": -0.05}]}, "measured": ["Measured: Néel temperature 15 K."], "structure": {"cell": {"a": 6.146, "b": 14.472, "c": 13.717}, "sites": [["Cs", "8f", 0, 0.0467, 0.3609], ["Cs", "8f", 0, 0.2457, 0.1123], ["Ni", "4a", 0, 0, 0], ["Ni", "8f", 0, 0.1172, 0.8461], ["F", "8e", 0.25, 0.3883, 0.25], ["F", "8f", 0, 0.0264, 0.1437], ["F", "8f", 0, 0.2489, 0.3507], ["F", "16g", 0.2135, 0.0987, 0.9612]], "relaxed_in": "r²SCAN+U (U = 2.4 eV on Ni)", "starting_structure": "a measured one from the Crystallography Open Database"}, "ground_state": {"method": "r²SCAN+U", "program": "dft", "energy_above_hull_meV_per_atom": 0, "magnetic_order": "antiferromagnetic"}, "notes_on_the_results": {"notes": ["They are fitted to E = −Σ J e·e over pairs of unit vectors, so a positive J favours parallel spins. There are 7 couplings, out to 6.5 Å, which take in those of longer bonds. Of the couplings, 3 are too small to tell from none, and taken as none. The fit misses the energies by 0.00 meV per spin, where those energies span 17 meV per spin.", "All of one atom's couplings add up to: Ni1 +4.89, Ni2 +23.0 meV. In such a sum each counts as positive where it favours this order. In the model, parallel spins lie 14 meV per spin above this order, with the structure held.", "In the model this order is stable against every small turn, so no spiral, canting or other order lies lower.", "In one direction its order has next to no stiffness, since its layers or chains are hardly coupled or since couplings cancel, and a lone layer or chain of such spins never quite orders. So the Monte Carlo's figure is only an estimate: the temperature at which the order spreads across the finite sample that was simulated, or across one of its layers. Whether and where the real crystal orders would depend on its anisotropy and on quantum fluctuations, which are left out.", "The magnons are from linear spin-wave theory without anisotropy. The long waves' speed in the slowest direction couldn't be settled."]}, "run_times": {"this_property": ["r²SCAN+U single point, 10 runs (spin-polarised): from 15 s (34 atoms, 16 k-points) to 65 s (68 atoms, 12 k-points) on 16 vCPUs (AMD EPYC), summing to 5.5 min.", "r²SCAN+U single point, 3 runs (34 atoms, 16 k-points, spin-polarised): 44 to 67 s each on 4 vCPUs (AMD EPYC), summing to 2.6 min.", "UppASD, classical Heisenberg Monte Carlo temperature scan with the model's ground state and spin waves (6 spins and 20 couplings per cell, supercells of some thousands of spins): 25 s on 16 vCPUs (AMD EPYC).", "Together these used 1.7 vCPU-hours."]}}